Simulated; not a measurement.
{"formula": "Eu4OCl6", "space_group": "P6_3mc", "property": "spontaneous polarisation and its reversal", "method": {"name": "r²SCAN+rVV10, by the Berry phase along a path from a relaxed non-polar structure, at 0 K", "program": "The DFT code, with our own scripts for that structure, the path, the branch and the barrier", "known_error": "In our tests on 22 ferroelectric phases, the polarisation at 0 K was typically 28% from the one measured at finite temperature and usually too high, by half or more in all five with barriers under 5 meV per atom. At worst it was 6.6 times the measured one in SrBi₂Ta₂O₉ and 3.5 times in Sn₂P₂S₆, or 1.9 and 2.3 times other published values, which we took up only after seeing those misses. No measurement tests the barrier or the field."}, "notes": ["The polarisation by this route is the change from the reference, a non-polar structure halfway to the reversed crystal, on the one branch that the Berry phase follows over 7 points of a path from there to the crystal, which are interpolated and not relaxed. It is the charge that this route carries, and one that moves other atoms, or turns whole molecules, can give another size or the opposite sign.", "The reference was relaxed with its symmetry held, and is given with its own axes, origin and order of sites.", "The shifts of the crystal's sites run from the reference to the crystal, and are measured from the mean of the O atoms.", "The reference is the top of the path. Another route could be easier.", "The ideal field comes from the path's steepest slope of the energy against the polarisation, with the whole crystal turning over at once. Real crystals switch at far lower fields, by moving the walls between domains, if they don't break down first.", "Of five far references that were found, DFT was given only the two that a learned potential, PET-OMat, chose after relaxing each itself. No value here is the potential's.", "References were sought only in the crystal's primitive cell. An antipolar order that needs a larger cell wasn't tried, and could lie far lower, even below the crystal.", "Beside a near reference, a far one is taken for the top of the polar well only where a firm path with a low barrier leads to it.", "The remaining notes are on the crystal's structure and ground state.", "r²SCAN can make the volume of a compound of divalent Eu 5% too small.", "r²SCAN puts europium's filled 4f states too high, so the real gap may be much wider than r²SCAN's.", "r²SCAN+rVV10 can choose the wrong magnetic order, or give one to a crystal that really has none."], "caution": "Some of these results are doubtful; see the notes after them.", "structure": {"cell": {"a": 9.348, "c": 7.056}, "sites": [["Eu", "2b", "1/3", "2/3", 0], ["Eu", "6c", 0.1962, 0.8038, 0.434], ["O", "2b", "1/3", "2/3", 0.329], ["Cl", "6c", 0.1408, 0.8592, 0.0399], ["Cl", "6c", 0.4678, 0.5322, 0.7205]], "relaxed_in": "r²SCAN+rVV10", "starting_structure": "a measured one from the Crystallography Open Database"}, "values": {"spontaneous_polarisation_μC_per_cm2": null, "switching_barrier_upper_bound_meV_per_atom": 114, "polar_well_depth_upper_bound_meV_per_atom": 114, "ideal_switching_field_upper_bound_MV_per_cm": 261, "polarisation_by_this_route_μC_per_cm2": 4.6, "its_components_along_the_axes_μC_per_cm2": {"c": -4.6}, "quanta_between_branches_μC_per_cm2": {"c": 21.2}, "shifts_along_the_polarisation_Å": {"Eu1": -1.21, "Eu2": -0.74, "O": 0.0, "Cl1": -1.49, "Cl2": -1.0}, "reference_band_gap_eV": 0.18, "reference_energy_above_the_crystal_meV_per_atom": 114, "reference_structure": {"space_group": "P6_3/mmc", "cell": {"a": 9.617, "c": 6.425}, "sites": [["Eu", "2c", "1/3", "2/3", 0.25], ["Eu", "6h", 0.8039, 0.6078, 0.25], ["O", "2d", "1/3", "2/3", 0.75], ["Cl", "6g", 0.5, 0, 0], ["Cl", "6h", 0.1449, 0.2898, 0.25]]}}, "ground_state": {"method": "r²SCAN+rVV10", "program": "dft", "energy_above_hull_meV_per_atom": 0, "magnetic_order": "ferromagnetic"}, "notes_on_the_results": {"notes": ["The polarisation is given as this route's and not as the crystal's, since the route carries so little charge for its barrier that a field is unlikely to drive it.", "The path has a gap at every point that was calculated.", "The search went on to far references, which take a large shear, or a shift of over 1.2 Å for some atom or 0.56 Å as a root mean square. Their paths' values are printed only for comparison, since a real crystal may well not switch by so long a route.", "A far one, in space group Cmce, lies 175 meV per atom above the crystal. Its unrelaxed path's barrier is 190 meV per atom, and it carries 36.3 μC/cm².", "A far one, in space group C2/c, lies 75.6 meV per atom above the crystal. It gives no firm polarisation, since a point on the way to it came out with no gap, or one under 0.15 eV, which in a magnet may be a failing of the calculation. Followed across the little gap that is left, its path gives a polarisation of 15.2 μC/cm² along −c and a barrier of at most 291 meV per atom, which are too unsure to be given as values."]}, "run_times": {"this_property": ["r²SCAN+rVV10 relaxation, 6 runs (22 atoms, spin-polarised): from 14 s (45 k-points, 2 steps) to 79 s (24 k-points, 15 steps) on 16 vCPUs (AMD EPYC), summing to 3.3 min.", "r²SCAN+rVV10 single point, 3 runs (22 atoms, spin-polarised): from 22 s (96 k-points) to 30 s (80 k-points) on 16 vCPUs (AMD EPYC), summing to 81 s.", "r²SCAN+rVV10 single point with band energies, 6 runs (22 atoms, spin-polarised): from 25 s (80 k-points, bands at 8 k-points) to 87 s (75 k-points, bands at 101 k-points) on 16 vCPUs (AMD EPYC), summing to 4.3 min.", "r²SCAN+rVV10 single point with Berry-phase polarisation, 7 runs (22 atoms, 36 k-points, spin-polarised): 38 to 53 s each on 4 vCPUs (AMD EPYC), summing to 5.7 min.", "r²SCAN+rVV10 single point with Berry-phase polarisation, 21 runs (22 atoms, spin-polarised): from 17 s (45 k-points) to 37 s (36 k-points) on 16 vCPUs (AMD EPYC), summing to 9.1 min.", "The learned potential PET-OMat, screening of polarisation-switching paths (22 atoms, 5 paths): 35 s on 4 vCPUs (AMD EPYC).", "Together these used 5.2 vCPU-hours."]}}